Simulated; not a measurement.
{"formula": "Eu2O2(SO4)", "space_group": "C2/c", "property": "sound speeds, the Debye temperature, and rough estimates of the thermal conductivity", "method": {"name": "Christoffel's equation for sound, starting from the crystal as relaxed in PBE+D3", "program": "dft", "run_in": "PBE+D3", "by_quantity": ["Debye temperature, longitudinal speed of sound, transverse speed of sound: PBE+D3, from the elastic constants"], "in_general": "The elastic constants, from strained cells in the ground state's own method, give the speeds and the Debye temperature. Cahill's model gives the conductivity of a glass, and Slack's formula a rough one for the crystal, with no scattering calculated and the anharmonicity guessed from Poisson's ratio. In our test on 51 measured crystals, with r²SCAN's elastic constants, Slack's was typically off by a factor of 2.6, either way. The ground state's own program gives the stresses. Our own scripts fit the elastic constants to them, and apply the published formulas.", "caveats": ["The ground state's runs didn't search the filling of the open d or f shell, so a state of lower energy, perhaps with a gap, may have been missed."]}, "caution": "Some of these results are doubtful; see the notes after them.", "values": {"longitudinal_sound_speed_of_a_polycrystal_in_km/s": 5.05, "shear_sound_speed_of_a_polycrystal_in_km/s": 2.55, "Debye_mean_of_the_sound_speeds_in_km/s": 2.85, "highest_sound_speed_in_any_direction_in_km/s": 5.35, "lowest_sound_speed_in_any_direction_in_km/s": 2.11, "acoustic_impedance_of_a_polycrystal_in_MRayl": 32.1, "Debye_temperature_from_the_elastic_constants_in_K": 365, "least_lattice_thermal_conductivity_at_300_K_by_Cahill's_model_in_W/(m_K)": 0.93, "lattice_thermal_conductivity_at_300_K_by_Slack's_formula_in_W/(m_K)": null}, "structure": {"cell": {"a": 13.683, "b": 4.225, "c": 8.2, "beta": 107.84}, "sites": [["Eu", "8f", 0.1699, 0.0092, 0.0843], ["S", "4e", 0, 0.444, 0.25], ["O", "8f", 0.0008, 0.2352, 0.3983], ["O", "8f", 0.0942, 0.3584, 0.7967], ["O", "8f", 0.2451, 0.4811, 0.6226]], "relaxed_in": "PBE+D3", "starting_structure": "a measured one from the Crystallography Open Database"}, "notes_on_the_results": {"notes": ["Sound, from the elastic constants by the DFT code's PBE+D3: in a polycrystal 5.05 km/s lengthwise and 2.55 in shear, from a bulk modulus of 107 GPa, a shear modulus of 41.3 GPa and a density of 6.36 g/cm³. Its acoustic impedance is 32.1 MRayl.", "The three waves' speeds in km/s are 4.82, 2.47 and 2.36 along a; 5.24, 3.10 and 2.35 along b; 5.03, 3.07 and 2.77 along c. Over all directions they range from 2.11 to 5.35.", "Debye temperature: 365 K, from a mean speed of 2.85 km/s, which is over the single crystal's directions and weights the slowest waves most.", "Cahill's model gives 0.93 W/(m K) at 300 K for the conductivity that its lattice would have as a glass, which is roughly the least that it could have.", "In PBE+D3 it is a metal, whose electrons carry and scatter heat, so Slack's estimate is left out.", "A strain moves atoms by up to 0.07 Å, so a constant may depend on the strain's size."]}, "run_times": {"this_calculation": ["PBE+D3 relaxation in a fixed cell for the elastic constants, 9 runs (18 atoms, 1,183 k-points, spin-polarised): from 3.5 min (3 steps) to 22 min (7 steps) on 16 vCPUs, summing to 1.8 h.", "PBE+D3 single point for the elastic constants (18 atoms, 1,183 k-points, spin-polarised): 2.2 min on 16 vCPUs (Intel Xeon).", "Together these used 30 vCPU-hours."]}}